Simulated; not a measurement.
{"formula": "Ti2TaO6", "space_group": "P4_2nm", "property": "band gap", "method": {"name": "HSE06, without phonons or spin–orbit coupling, but for the values that name the coupling", "program": "dft", "known_error": "In our tests on seven magnetic oxides of Ti or V, HSE06's gap was 0.9 to 2.2 eV wider than the measured one."}, "notes": ["Those differ slightly, which adds to the error of any difference between the runs, and can by itself fail a check.", "Whether the gap is direct is judged in the zone of the magnetic cell, which is twice as large as the crystal's primitive cell and folds its bands.", "HSE06 can hold up moments and open a false gap in a compound that is really a metal, as many with one d electron or a mixed valence are.", "That is with the moments along c, and is only an estimate, since a magnet's band edges may be other states in the two methods.", "The remaining notes are on the crystal's structure and ground state.", "r²SCAN+U can choose the wrong magnetic order, or give one to a crystal that really has none.", "A U can give moments to a compound with one d electron that really has none, as it does the metal SrVO₃, and VO₂, whose ions really pair.", "With a U, an order of the d orbitals can distort a crystal far more than it really does."], "caution": "The crystal's structure or ground state is in some doubt; see the notes after the results.", "values": {"band_gap_eV": 1.66, "gap_type": "indirect", "least_direct_gap_eV": 1.73, "band_gap_with_spin_orbit_eV": 1.64, "sizes_of_the_largest_moments_within_atomic_spheres_μB": {"Ti": 0.66}}, "structure": {"cell": {"a": 4.681, "c": 9.089}, "sites": [["Ti", "2a", 0, 0, 0], ["Ti", "2a", 0, 0, 0.329], ["Ta", "2a", 0, 0, 0.6606], ["O", "4c", 0.194, 0.194, 0.8296], ["O", "4c", 0.1996, 0.1996, 0.1551], ["O", "4c", 0.2028, 0.2028, 0.5028]], "relaxed_in": "r²SCAN+U (U = 1.4 eV on Ti)", "starting_structure": "a guess, made by putting other elements into another crystal's structure, and relaxing or resizing it with learned potentials"}, "ground_state": {"method": "r²SCAN+U", "program": "dft", "energy_above_hull_meV_per_atom": 1, "band_gap_eV": 0.9, "band_gap_with_spin_orbit_eV": 0.88, "magnetic_order": "antiferromagnetic"}, "notes_on_the_results": {"notes": ["The gap with spin–orbit coupling is HSE06's, less the 0.02 eV that the coupling takes from the gap in r²SCAN+U on this structure.", "The remaining notes are on the crystal's structure and ground state.", "The crystal's relaxation began in space group P4_2/mnm with 18 atoms in the primitive cell, and didn't keep that symmetry.", "The pattern of the opposed spins is in doubt, since the order that was lowest in rougher runs seems to lack a change of structure by which the ground state gained."]}, "run_times": {"this_property": ["HSE06 single point with band energies (36 atoms, 45 k-points, bands at 9 k-points, spin-polarised): 11 min on 32 vCPUs (Intel Xeon).", "PBEsol+U single point (36 atoms, 12 k-points, spin-polarised): 1.8 min on 4 vCPUs (Intel Xeon).", "PBEsol+U single point (36 atoms, 12 k-points, spin-polarised): 13 s on 16 vCPUs (Intel Xeon).", "PBEsol+U search for the lowest filling of the orbitals (36 atoms, 12 k-points, spin-polarised, light settings): 5.7 min on 4 vCPUs (Intel Xeon).", "HSE06 single point with band energies (36 atoms, 45 k-points, bands at 9 k-points, spin-polarised): 9.8 min on 32 vCPUs (Intel Xeon).", "Together these used 12 vCPU-hours."]}}